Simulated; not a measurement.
{"formula": "Mg4CuIn", "space_group": "C2/c", "property": "electric field gradients and quadrupole couplings", "method": {"name": "r²SCAN", "program": "dft", "known_error": "In our tests on 74 crystals, 83 quadrupole couplings of various elements lay typically 10% from the measured ones, and within 25% four times in five, though small ones can be far off."}, "notes": ["The gradients are for atoms at rest. Vzz is the tensor's principal value of largest size. A coupling is the size of eQVzz/h, for the isotope's tabulated quadrupole moment Q (Stone, IAEA, INDC(NDS)-0833, 2021). A site's number counts its element's sites in the structure's order.", "Spin–orbit coupling is left out, which can move the gradients at and beside In. In our tests it moved some heavy elements' by next to nothing, and Bi's in Bi₂Se₃ by over half."], "caution": "Some of these results are doubtful; see the notes after them.", "structure": {"cell": {"a": 8.06, "b": 12.456, "c": 5.257, "beta": 109.62}, "sites": [["Mg", "8f", 0.1103, 0.1737, 0.0603], ["Mg", "8f", 0.2137, 0.4174, 0.3535], ["Cu", "4e", 0, 0.002, 0.25], ["In", "4e", 0, 0.6251, 0.25]], "relaxed_in": "r²SCAN", "starting_structure": "a calculated one from the Alexandria database"}, "values": {"sites": {"Mg1": {"Vzz_1e21_V_per_m2": -1.07, "asymmetry": 0.59, "isotope": "25Mg", "quadrupole_coupling_size_MHz": 5.16, "highest_NQR_line_MHz": 1.46}, "Mg2": {"Vzz_1e21_V_per_m2": -0.88, "asymmetry": 0.94, "isotope": "25Mg", "quadrupole_coupling_size_MHz": 4.24, "highest_NQR_line_MHz": 1.13}, "Cu": {"Vzz_1e21_V_per_m2": -3.0, "asymmetry": 0.87, "Vzz_axis": "along c (towards a neighbouring Cu)", "isotope": "63Cu", "quadrupole_coupling_size_MHz": 16.0, "highest_NQR_line_MHz": 8.93}, "In": {"Vzz_1e21_V_per_m2": 3.86, "asymmetry": 0.4, "isotope": "115In", "quadrupole_coupling_size_MHz": 72.1, "highest_NQR_line_MHz": 11.9}}}, "ground_state": {"method": "r²SCAN", "program": "dft", "energy_above_hull_meV_per_atom": 26, "magnetic_order": "none"}, "notes_on_the_results": {"notes": ["By Löwdin's projections, Cu's d orbitals hold 9.85 electrons, and dxy + dx²−y² − (dxz + dyz)/2 − dz² is +0.02, with z along the axis of Vzz. These counts move charge from anions to cations, so they compare only between sites with like neighbours, and to about 0.03 electron. A positive imbalance makes Vzz more positive, but uneven p orbitals, which aren't counted, often outweigh it.", "At Mg1, Mg2 and In, a coarser mesh of k-points may change the gradient by up to a quarter, or by 0.04 × 10²¹ V/m² where it is small.", "Where the asymmetry is near 1, Vzz's sign and axis say little."]}, "run_times": {"this_property": ["r²SCAN single point with electric field gradients, 2 runs (12 atoms): 12 s (350 k-points) and 16 s (768 k-points) on 16 vCPUs (AMD EPYC).", "r²SCAN single point (12 atoms, 384 k-points): 19 s on 16 vCPUs (AMD EPYC).", "Together these used 13 vCPU-minutes."]}}